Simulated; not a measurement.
{"film": "amorphous InGaZnO₄ of low density (5.53 g/cm³)", "defect": "one added H", "method": "Plane-wave PAW DFT in VASP 6.6.1, with the potentials In_d, Ga_d_GW, Zn, O and H, at 450 eV, in a periodic amorphous cell of about 72 metal atoms, made self-consistent at the one k-point (¼, ¼, ¼). Each run begins with a rough one in PBEsol, which in a charged cell gives a BRMIX warning, as it starts from neutral atoms. Every run is a single point at a structure that r²SCAN relaxed in our DFT code, in a cell that a learned potential had quenched. A defect's structure is a minimum from a search about one site. It needn't be the lowest there, nor its charge the stable one. The cell has one defect for about 100 O, and a uniform background cancels any charge. Its O are matched to the perfect film's by the least movement, which also names any vacant site, and a distance from the defect is from the nearest of that site and its H. r²SCAN and LAK are meta-GGAs, and HSE06 is a screened hybrid. A hyperfine coupling, as ESR or ENDOR sees it, is between the cell's one unpaired electron and a nucleus, with the atoms at rest, scalar relativity and no spin–orbit coupling. It has an isotropic (Fermi contact) part and a dipolar one, and its principal values include both. The core's polarisation is included for O, and left out for the metals. The nuclear g-factors are 5.586 for ¹H, −0.758 for ¹⁷O, 1.231 for ¹¹⁵In, 1.344 for ⁶⁹Ga and 0.350 for ⁶⁷Zn, from PySCF's table. An atom's spin is that within its own sphere, so the atoms' spins add up to less than one, and H's small sphere holds only about 37% of a neutral H atom's. The spread is the share of the atoms over which the spin lies, by the participation ratio of their spins' sizes. The pattern's standard deviation is that in field of all the ESR lines together, resolved splittings included, from the couplings of all the cell's In, Ga and H, taken as those isotopes, over all directions, at a g of 2 and in a much greater field. It isn't one line's width, and where one nucleus gives most of it, ESR may see separate lines. In, Ga and Zn count as bonded to O within 2.65, 2.35 and 2.5 Å, and to H within 2.45, 2.2 and 2.25, and H to O within 1.3.", "film's_making": "The film is modelled by 8 cubic, periodic and stoichiometric cells of 168 atoms, with no surface and no hydrogen of their own. A learned potential cooled each from a melt, at 10 K/ps from 1,900 to 700 K, in a swollen box that it then released, which left it less dense, with wider voids. r²SCAN relaxed the cells to zero pressure, though a cube keeps a shear stress of about 1 GPa, and aged them: it put a vacancy (neutral, and +2) or a proton at each O, or a hydride beside each metal atom, relaxed, undid that and relaxed again, and kept any form that was over 0.04 eV lower with no O–O or metal–metal bond. A wider search can still find lower ones. A sputtered or ALD film isn't made so, and its structure may differ.", "known_errors": "Such a form is almost never the stable one, and many sites have none. Of about 2,100, 99% lay over the mean of the two neighbouring charges in HSE06, and a neutral H atom by 1.7 to 3.2 eV. In eight small radicals in r²SCAN, each element's largest principal values were on average within 3% of those of PySCF with all electrons. In another, whose spin lies in a p orbital of O, r²SCAN's isotropic part there was 50% too large, and HSE06's 4%. At a Zn with spin in its d shell, the core's term that is left out can exceed the isotropic coupling. In six defects' cells in r²SCAN, four k-points moved the largest isotropic coupling by at most 3%, though in three the gap closed, so a larger cell, which wasn't tried, might not hold the electron so. LAK's and HSE06's values are at r²SCAN's structure, and would differ at their own. No second code has repeated a film.", "lab_check": "Against the largest principal values at ten nuclei, of interstitial Zn in ZnSe, H in CaF₂, muonium in MgO and the radicals ZnH, GaO and InO, HSE06's median miss was 5%, with eight within 30%, which passes our bars of 15% and three quarters. r²SCAN's was 5%, and LAK's 6%. But the only Ga and In among them, in GaO and InO, were 46 and 68% too small in HSE06, 30 and 44% in r²SCAN, and 10 and 12% in LAK. We found no measured coupling of a vacancy, or in a film.", "series": "Hyperfine couplings: added H atoms in amorphous InGaZnO₄ of low density (5.53 g/cm³)", "cell": {"name": "cell 8, site 142", "atoms_with_no_defect": "In24 Ga24 Zn24 O96", "side_Å": 13.19, "film's_density_g/cm³": 5.53}, "charge": "0", "hydrogen_is": "H on metal", "atoms_within_4_Å_of_the_defect_or_described_below,_by_their_numbers_in_this_cell,_xyz_in_Å": "H 168: 0.00 0.00 0.00; Zn 51: 0.55 -1.38 0.88; Zn 58: 0.83 1.41 0.67; O 97: 1.37 0.13 1.93; O 74: 1.01 -2.23 -0.83; Ga 46: -2.55 0.53 0.16; O 166: -1.77 1.62 -1.12; O 142: -1.18 -2.14 1.55; O 112: -2.66 -1.17 -0.52; O 159: -0.40 2.79 1.16; O 140: 2.04 2.28 -0.53; O 124: -2.49 0.45 2.04; Ga 41: 2.00 -1.46 -2.14; Zn 55: -1.37 0.89 -2.88; O 80: 0.92 -0.58 -3.37; O 100: 1.58 -2.53 2.12; O 137: 3.41 -0.56 -1.36; Ga 34: -2.13 -1.38 2.97; In 20: 2.91 -1.06 2.81", "electrons": "one fewer than O²⁻, OH⁻, H⁻ and H₂ need, as with a neutral H atom or a hole on O", "spin's_spread": {"r²SCAN": 0.034, "LAK": 0.034, "HSE06": 0.026}, "atom_with_the_most_spin_in_its_sphere": {"r²SCAN": "O 97", "LAK": "O 97", "HSE06": "O 97"}, "nuclei,_which_are_any_H_and_the_atoms_with_the_most_spin_or_contact_density": [{"nucleus": "¹H of atom 168", "neighbours_(and_how_many_O_each_metal_has)": "Zn at 1.73 Å (4 O), Zn at 1.76 Å (3 O); nearest O at 2.38 and 2.59 Å", "spin_in_s,_p_and_d": {"r²SCAN": "0.155 0.000 0.000", "LAK": "0.154 0.000 0.000", "HSE06": "0.173 0.000 0.000"}, "isotropic_coupling_MHz": {"HSE06": 660}, "principal_values_MHz": {"HSE06": [657, 660, 661]}}, {"nucleus": "¹⁷O of atom 97", "neighbours_(and_how_many_O_each_metal_has)": "Zn at 1.87 Å (3 O), Zn at 2.02 Å (4 O), In at 2.13 Å (6 O)", "from_the_defect_Å": 2.38, "in_the_perfect_film": "Zn at 1.89 Å (4 O), Zn at 1.91 Å (4 O), In at 2.13 Å (6 O)", "moved_from_there_Å": 0.48, "spin_in_s,_p_and_d": {"r²SCAN": "0.007 0.260 0.000", "LAK": "0.008 0.270 0.000", "HSE06": "0.007 0.312 0.000"}, "isotropic_coupling_MHz": {"HSE06": -37}, "principal_values_MHz": {"HSE06": [22, 22, -154]}}, {"nucleus": "⁶⁷Zn of atom 51", "neighbours": "O at 1.96, 1.98, 2.01 and 2.02 Å; H at 1.73 Å; nearest metal Zn at 2.81 Å", "from_the_defect_Å": 1.73, "in_the_perfect_film": "O at 1.91, 1.93, 1.99 and 2.02 Å; nearest metal Zn at 2.85 Å", "moved_from_there_Å": 0.14, "spin_in_s,_p_and_d": {"r²SCAN": "-0.014 -0.008 0.098", "LAK": "-0.014 -0.010 0.103", "HSE06": "-0.016 -0.008 0.084"}, "isotropic_coupling_MHz": {"HSE06": -70.3}, "principal_values_MHz": {"HSE06": [-52.2, -71.3, -87.3]}}, {"nucleus": "¹⁷O of atom 74", "neighbours_(and_how_many_O_each_metal_has)": "Ga at 1.82 Å (4 O), Zn at 1.94 Å (4 O), Zn at 1.96 Å (4 O)", "from_the_defect_Å": 2.59, "in_the_perfect_film": "Ga at 1.81 Å (4 O), Zn at 1.93 Å (4 O), Zn at 1.94 Å (4 O)", "moved_from_there_Å": 0.11, "spin_in_s,_p_and_d": {"r²SCAN": "0.003 0.054 0.000", "LAK": "0.003 0.057 0.000", "HSE06": "0.003 0.043 0.000"}, "isotropic_coupling_MHz": {"HSE06": -22.0}, "principal_values_MHz": {"HSE06": [-13.4, -13.7, -39.0]}}, {"nucleus": "⁶⁷Zn of atom 58", "neighbours": "O at 1.87, 1.91 and 1.92 Å; H at 1.76 Å; nearest metal Zn at 2.81 Å", "from_the_defect_Å": 1.76, "in_the_perfect_film": "O at 1.89, 1.96, 1.97 and 2.10 Å; nearest metal Zn at 2.92 Å", "moved_from_there_Å": 0.42, "spin_in_s,_p_and_d": {"r²SCAN": "-0.008 0.007 0.055", "LAK": "-0.009 0.005 0.058", "HSE06": "-0.009 0.008 0.047"}, "isotropic_coupling_MHz": {"HSE06": -40.8}, "principal_values_MHz": {"HSE06": [-27.1, -42.3, -53.1]}}, {"nucleus": "¹¹⁵In of atom 20", "neighbours": "O at 2.09, 2.13, 2.18, 2.18, 2.19 and 2.19 Å; nearest metal Zn at 2.96 Å", "from_the_defect_Å": 4.18, "in_the_perfect_film": "O at 2.10, 2.13, 2.19, 2.20, 2.21 and 2.28 Å; nearest metal Zn at 2.99 Å", "moved_from_there_Å": 0.24, "spin_in_s,_p_and_d": {"r²SCAN": "-0.003 0.002 0.005", "LAK": "-0.003 0.001 0.005", "HSE06": "-0.003 0.002 0.005"}, "isotropic_coupling_MHz": {"HSE06": -86.8}, "principal_values_MHz": {"HSE06": [-73.9, -91.8, -94.8]}}, {"nucleus": "⁶⁹Ga of atom 46", "neighbours": "O at 1.83, 1.85, 1.88 and 1.93 Å; nearest metal Zn at 3.10 Å", "from_the_defect_Å": 2.61, "in_the_perfect_film": "O at 1.83, 1.83, 1.88 and 1.96 Å; nearest metal Zn at 3.10 Å", "moved_from_there_Å": 0.25, "spin_in_s,_p_and_d": {"r²SCAN": "-0.001 -0.002 0.001", "LAK": "-0.001 -0.002 0.001", "HSE06": "-0.001 -0.002 0.001"}, "isotropic_coupling_MHz": {"HSE06": -23.0}, "principal_values_MHz": {"HSE06": [-21.9, -23.2, -24.0]}}], "ESR_pattern's_standard_deviation_mT": {"whole": {"r²SCAN": 14.0, "LAK": 13.9, "HSE06": 14.9}, "without_the_nucleus_that_adds_most": {"r²SCAN": 9.0, "LAK": 9.0, "HSE06": 9.1}}, "run_times": ["r²SCAN single point with spin, and hyperfine couplings, in VASP (169 atoms): 2,068 s on 16 vCPUs (AMD EPYC).", "LAK single point with spin, and hyperfine couplings, in VASP (169 atoms): 1,886 s on 16 vCPUs (Intel Xeon).", "HSE06 single point with spin, and hyperfine couplings, in VASP (169 atoms): 3,606 s on 32 vCPUs (Intel Xeon)."]}